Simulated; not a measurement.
{"formula": "YTaO4", "space_group": "P2/c", "property": "band gap under pressure", "method": {"name": "r²SCAN, from cells of slightly less and more volume with the shape and atoms relaxed, at 0 K", "program": "dft", "known_error": "In our tests of r²SCAN on nine mostly stiff crystals without moments, the gap's dE/d ln V was on average 1.0 eV from the measured one and its dE/dP 7 meV per GPa, though a soft crystal's error per GPa can be many times that."}, "notes": ["The slopes leave out spin–orbit coupling, which can change them.", "The remaining notes are on the crystal's structure and ground state.", "In a wide-gap oxide of Ti, V, Nb, Ta, Mo or W, the gap in r²SCAN is typically 0 to 15% below the measured edge of absorption, by our tests."], "caution": "Some of these results are doubtful; see the notes after them.", "structure": {"cell": {"a": 5.115, "b": 5.459, "c": 5.305, "beta": 96.47}, "sites": [["Y", "2e", 0, 0.2339, 0.25], ["Ta", "2f", 0.5, 0.6947, 0.25], ["O", "4g", 0.2513, 0.0841, 0.5994], ["O", "4g", 0.2683, 0.4367, 0.9925]], "relaxed_in": "r²SCAN", "starting_structure": "a measured one from the Crystallography Open Database"}, "values": {"gap_slope_with_pressure_meV_per_GPa": null, "gap_slope_with_log_volume_eV": null, "least_direct_gap_slope_with_log_volume_eV": -1.48, "hydrostatic_bulk_modulus_GPa": 150}, "ground_state": {"method": "r²SCAN", "program": "dft", "energy_above_hull_meV_per_atom": 0, "band_gap_eV": 4.59, "band_gap_with_spin_orbit_eV": 4.56, "magnetic_order": "none"}, "notes_on_the_results": {"notes": ["With 2% less and more volume (steps of 0.02 in ln V), and the shape and atoms relaxed, the pressure changes by +3.22 and −2.80 GPa, which is a bulk modulus of 150 GPa. Each 1% of volume changes a by 0.22%, b by 0.56% and c by 0.21%, and the angles too.", "The r²SCAN gap changes by +4 meV when squeezed and by +10 meV when stretched. Those make no single slope. The squeezed side alone gives a dE/d ln V of −0.19 eV and the stretched side 0.49, and neither counts as a result.", "The least direct gap changes by +32 meV when squeezed and by −27 meV when stretched, so its dE/d ln V is −1.48 eV and its dE/dP is 9.8 meV per GPa."]}, "run_times": {"this_property": ["r²SCAN relaxation in a fixed cell, 9 runs (12 atoms, 280 k-points): from 11 s (2 steps) to 45 s (7 steps) on 16 vCPUs (AMD EPYC), summing to 4.0 min.", "r²SCAN single point with band energies, 3 runs (12 atoms, bands at 83 k-points): from 16 s (72 k-points) to 16 s (60 k-points) on 4 vCPUs (AMD EPYC), summing to 48 s.", "Together these used 67 vCPU-minutes."]}}